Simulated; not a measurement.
{"formula": "Sb2S3", "space_group": "P2_1/c", "property": "infrared spectrum", "method": {"name": "r²SCAN+rVV10, from the harmonic vibrations at Γ and the Born charges, with the response to a field in r²SCAN", "program": "dft", "known_error": "In our tests of r²SCAN on 200 measured infrared and Raman lines of 41 crystals, half of the frequencies were within 1.6% and nine in ten within 7%, soft ones worst, but no intensity was compared with a measurement."}, "notes": ["By symmetry, the optical modes are 15Ag + 15Bg, seen in Raman spectra alone; and 14Au + 13Bu, seen in infrared spectra alone.", "Only a few kinds of bond are examined in naming a mode's motion, so it may also stretch others.", "The lines are at their harmonic, transverse frequencies. Stability away from Γ wasn't calculated. Intensities are areas, averaged over directions and for a mole of the formula as it's written. A relative one has the largest as 100, and is null where symmetry forbids the line. Brackets give the direction of the field that is absorbed. Only the main shares of the kinetic energy are given.", "The values leave out spin–orbit coupling.", "The remaining notes are on the crystal's structure and ground state.", "The gap in r²SCAN+rVV10 is typically 20 to 30% too narrow, by our tests."], "caution": "The crystal's structure or ground state is in some doubt; see the notes after the results.", "structure": {"cell": {"a": 4.248, "b": 9.823, "c": 13.172, "beta": 108.32}, "sites": [["Sb", "4e", 0.1125, 0.1781, 0.4885], ["Sb", "4e", 0.3911, 0.1751, 0.7625], ["S", "4e", 0.0843, 0.6071, 0.6017], ["S", "4e", 0.3576, 0.1018, 0.348], ["S", "4e", 0.4101, 0.7072, 0.3767]], "relaxed_in": "r²SCAN+rVV10", "starting_structure": "a calculated one from the Open Quantum Materials Database"}, "values": {"infrared_active_lines": 27, "strongest_line_cm-1": 231, "its_intensity_km_per_mol": 667, "total_intensity_km_per_mol": 2012, "highest_polar_longitudinal_frequency_cm-1": 349, "lines": [{"frequency_cm-1": 29, "symmetry": "Ag", "relative_intensity": null, "raman_active": true, "kinetic_energy": "Sb 76%, S 24%"}, {"frequency_cm-1": 30, "symmetry": "Ag", "relative_intensity": null, "raman_active": true, "kinetic_energy": "Sb 74%, S 26%"}, {"frequency_cm-1": 40, "symmetry": "Bu (⊥ b)", "relative_intensity": 0, "raman_active": false, "kinetic_energy": "Sb 70%, S 30%"}, {"frequency_cm-1": 42, "symmetry": "Bg", "relative_intensity": null, "raman_active": true, "kinetic_energy": "Sb 80%, S 20%"}, {"frequency_cm-1": 47, "symmetry": "Au (∥ b)", "relative_intensity": 0, "raman_active": false, "kinetic_energy": "Sb 81%, S 19%"}, {"frequency_cm-1": 49, "symmetry": "Ag", "relative_intensity": null, "raman_active": true, "kinetic_energy": "Sb 75%, S 25%"}, {"frequency_cm-1": 59, "symmetry": "Bg", "relative_intensity": null, "raman_active": true, "kinetic_energy": "Sb 78%, S 22%"}, {"frequency_cm-1": 61, "symmetry": "Bu (⊥ b)", "relative_intensity": 0, "raman_active": false, "kinetic_energy": "Sb 75%, S 25%"}, {"frequency_cm-1": 66, "symmetry": "Ag", "relative_intensity": null, "raman_active": true, "kinetic_energy": "Sb 71%, S 29%"}, {"frequency_cm-1": 67, "symmetry": "Au (∥ b)", "relative_intensity": 0, "raman_active": false, "kinetic_energy": "Sb 83%, S 17%"}, {"frequency_cm-1": 76, "symmetry": "Au (∥ b)", "relative_intensity": 0, "raman_active": false, "kinetic_energy": "Sb 83%, S 17%"}, {"frequency_cm-1": 79, "symmetry": "Bg", "relative_intensity": null, "raman_active": true, "kinetic_energy": "Sb 82%, S 18%"}, {"frequency_cm-1": 81, "symmetry": "Bg", "relative_intensity": null, "raman_active": true, "kinetic_energy": "Sb 80%, S 20%"}, {"frequency_cm-1": 95, "symmetry": "Bu (⊥ b)", "relative_intensity": 0, "raman_active": false, "kinetic_energy": "Sb 93%"}, {"frequency_cm-1": 96, "symmetry": "Ag", "relative_intensity": null, "raman_active": true, "kinetic_energy": "Sb 93%"}, {"frequency_cm-1": 100, "symmetry": "Au (∥ b)", "relative_intensity": 0, "raman_active": false, "kinetic_energy": "Sb 79%, S 21%"}, {"frequency_cm-1": 101, "symmetry": "Bg", "relative_intensity": null, "raman_active": true, "kinetic_energy": "Sb 77%, S 23%"}, {"frequency_cm-1": 120, "symmetry": "Au (∥ b)", "relative_intensity": 0, "raman_active": false, "kinetic_energy": "Sb 78%, S 22%"}, {"frequency_cm-1": 125, "symmetry": "Bg", "relative_intensity": null, "raman_active": true, "kinetic_energy": "Sb 62%, S 38%"}, {"frequency_cm-1": 129, "symmetry": "Bu (⊥ b)", "relative_intensity": 24, "raman_active": false, "kinetic_energy": "S 83%, Sb 17%"}, {"frequency_cm-1": 131, "symmetry": "Ag", "relative_intensity": null, "raman_active": true, "kinetic_energy": "S 65%, Sb 35%"}, {"frequency_cm-1": 131, "symmetry": "Au (∥ b)", "relative_intensity": 0, "raman_active": false, "kinetic_energy": "S 79%, Sb 21%"}, {"frequency_cm-1": 135, "symmetry": "Bu (⊥ b)", "relative_intensity": 9, "raman_active": false, "kinetic_energy": "S 63%, Sb 37%"}, {"frequency_cm-1": 136, "symmetry": "Ag", "relative_intensity": null, "raman_active": true, "kinetic_energy": "S 72%, Sb 28%"}, {"frequency_cm-1": 137, "symmetry": "Bg", "relative_intensity": null, "raman_active": true, "kinetic_energy": "S 92%"}, {"frequency_cm-1": 138, "symmetry": "Bg", "relative_intensity": null, "raman_active": true, "kinetic_energy": "S 60%, Sb 40%"}, {"frequency_cm-1": 140, "symmetry": "Au (∥ b)", "relative_intensity": 1, "raman_active": false, "kinetic_energy": "S 94%"}, {"frequency_cm-1": 147, "symmetry": "Bu (⊥ b)", "relative_intensity": 37, "raman_active": false, "kinetic_energy": "S 85%"}, {"frequency_cm-1": 152, "symmetry": "Ag", "relative_intensity": null, "raman_active": true, "kinetic_energy": "S 91%"}, {"frequency_cm-1": 154, "symmetry": "Ag", "relative_intensity": null, "raman_active": true, "kinetic_energy": "Sb 51%, S 49%"}, {"frequency_cm-1": 157, "symmetry": "Bu (⊥ b)", "relative_intensity": 5, "raman_active": false, "kinetic_energy": "Sb 59%, S 41%"}, {"frequency_cm-1": 167, "symmetry": "Au (∥ b)", "relative_intensity": 0, "raman_active": false, "kinetic_energy": "S 92%"}, {"frequency_cm-1": 169, "symmetry": "Bg", "relative_intensity": null, "raman_active": true, "kinetic_energy": "S 95%"}, {"frequency_cm-1": 231, "symmetry": "Bu (⊥ b)", "relative_intensity": 100, "raman_active": false, "kinetic_energy": "S 87%", "motion": "stretches Sb–S"}, {"frequency_cm-1": 234, "symmetry": "Ag", "relative_intensity": null, "raman_active": true, "kinetic_energy": "S 88%", "motion": "stretches Sb–S"}, {"frequency_cm-1": 264, "symmetry": "Au (∥ b)", "relative_intensity": 0, "raman_active": false, "kinetic_energy": "S 92%", "motion": "stretches Sb–S"}, {"frequency_cm-1": 267, "symmetry": "Bg", "relative_intensity": null, "raman_active": true, "kinetic_energy": "S 87%", "motion": "stretches Sb–S"}, {"frequency_cm-1": 267, "symmetry": "Bu (⊥ b)", "relative_intensity": 51, "raman_active": false, "kinetic_energy": "S 86%", "motion": "stretches Sb–S"}, {"frequency_cm-1": 271, "symmetry": "Ag", "relative_intensity": null, "raman_active": true, "kinetic_energy": "S 86%", "motion": "stretches Sb–S"}, {"frequency_cm-1": 271, "symmetry": "Bg", "relative_intensity": null, "raman_active": true, "kinetic_energy": "S 89%", "motion": "stretches Sb–S"}, {"frequency_cm-1": 272, "symmetry": "Au (∥ b)", "relative_intensity": 6, "raman_active": false, "kinetic_energy": "S 86%", "motion": "stretches Sb–S"}, {"frequency_cm-1": 285, "symmetry": "Au (∥ b)", "relative_intensity": 0, "raman_active": false, "kinetic_energy": "S 85%, Sb 15%", "motion": "stretches Sb–S"}, {"frequency_cm-1": 287, "symmetry": "Bg", "relative_intensity": null, "raman_active": true, "kinetic_energy": "S 87%", "motion": "stretches Sb–S"}, {"frequency_cm-1": 295, "symmetry": "Bu (⊥ b)", "relative_intensity": 16, "raman_active": false, "kinetic_energy": "S 85%, Sb 15%", "motion": "stretches Sb–S"}, {"frequency_cm-1": 297, "symmetry": "Ag", "relative_intensity": null, "raman_active": true, "kinetic_energy": "S 83%, Sb 17%", "motion": "stretches Sb–S"}, {"frequency_cm-1": 300, "symmetry": "Ag", "relative_intensity": null, "raman_active": true, "kinetic_energy": "S 84%, Sb 16%", "motion": "stretches Sb–S"}, {"frequency_cm-1": 302, "symmetry": "Au (∥ b)", "relative_intensity": 15, "raman_active": false, "kinetic_energy": "S 86%", "motion": "stretches Sb–S"}, {"frequency_cm-1": 305, "symmetry": "Bu (⊥ b)", "relative_intensity": 8, "raman_active": false, "kinetic_energy": "S 83%, Sb 17%", "motion": "stretches Sb–S"}, {"frequency_cm-1": 311, "symmetry": "Bu (⊥ b)", "relative_intensity": 2, "raman_active": false, "kinetic_energy": "S 87%", "motion": "stretches Sb–S"}, {"frequency_cm-1": 314, "symmetry": "Ag", "relative_intensity": null, "raman_active": true, "kinetic_energy": "S 89%", "motion": "stretches Sb–S"}, {"frequency_cm-1": 316, "symmetry": "Bg", "relative_intensity": null, "raman_active": true, "kinetic_energy": "S 88%", "motion": "stretches Sb–S"}, {"frequency_cm-1": 321, "symmetry": "Au (∥ b)", "relative_intensity": 5, "raman_active": false, "kinetic_energy": "S 80%, Sb 20%", "motion": "stretches Sb–S"}, {"frequency_cm-1": 327, "symmetry": "Bg", "relative_intensity": null, "raman_active": true, "kinetic_energy": "S 81%, Sb 19%", "motion": "stretches Sb–S"}, {"frequency_cm-1": 336, "symmetry": "Bu (⊥ b)", "relative_intensity": 12, "raman_active": false, "kinetic_energy": "S 82%, Sb 18%", "motion": "stretches Sb–S"}, {"frequency_cm-1": 339, "symmetry": "Ag", "relative_intensity": null, "raman_active": true, "kinetic_energy": "S 82%, Sb 18%", "motion": "stretches Sb–S"}, {"frequency_cm-1": 341, "symmetry": "Au (∥ b)", "relative_intensity": 8, "raman_active": false, "kinetic_energy": "S 82%, Sb 18%", "motion": "stretches Sb–S"}, {"frequency_cm-1": 350, "symmetry": "Bg", "relative_intensity": null, "raman_active": true, "kinetic_energy": "S 79%, Sb 21%", "motion": "stretches Sb–S"}]}, "ground_state": {"method": "r²SCAN+rVV10", "program": "dft", "energy_above_hull_meV_per_atom": 34, "magnetic_order": "none"}, "notes_on_the_results": {"notes": ["The Born charges, as means over directions and each element's atoms, are 3.17 for Sb and −2.11 for S. A line's dipole needn't follow from the mean Born charges, since their principal values run from 1.73 to 4.36 for Sb and from −3.52 to −0.72 for S.", "The remaining notes are on the crystal's structure and ground state.", "The crystal lies 34 meV per atom above another structure of this formula, one from the Materials Project in space group Pnma, whose strongest bonds, judged by their lengths, form chains."]}, "run_times": {"this_property": ["r²SCAN+rVV10 finite-difference Γ-point phonons with their ground state (20 atoms, 32 k-points): 2.8 min on 16 vCPUs (AMD EPYC).", "r²SCAN DFPT permittivity and Born charges with their ground state (20 atoms, 32 k-points, further k-points of its own for the field's response): 79 s on 16 vCPUs (AMD EPYC).", "Together these used 66 vCPU-minutes."]}}